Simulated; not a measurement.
{"formula": "Ba3Ag2In9", "space_group": "Immm", "property": "electric field gradients and quadrupole couplings", "method": {"name": "r²SCAN", "program": "dft", "known_error": "In our tests on 74 crystals, 83 quadrupole couplings of various elements lay typically 10% from the measured ones, and within 25% four times in five, though small ones can be far off."}, "notes": ["The gradients are for atoms at rest. Vzz is the tensor's principal value of largest size. A coupling is the size of eQVzz/h, for the isotope's tabulated quadrupole moment Q (Stone, IAEA, INDC(NDS)-0833, 2021). A site's number counts its element's sites in the structure's order.", "Spin–orbit coupling is left out, which can move the gradients at and beside In. In our tests it moved some heavy elements' by next to nothing, and Bi's in Bi₂Se₃ by over half."], "caution": "Some of these results are doubtful; see the notes after them.", "values": {"sites": {"Ba1": {"Vzz_1e21_V_per_m2": -1.7, "asymmetry": 0.46, "isotope": "137Ba", "quadrupole_coupling_size_MHz": 9.73, "highest_NQR_line_MHz": 5.03}, "Ba2": {"Vzz_1e21_V_per_m2": -2.72, "asymmetry": 0.93, "isotope": "137Ba", "quadrupole_coupling_size_MHz": 15.5, "highest_NQR_line_MHz": 8.81}, "Ag": {"Vzz_1e21_V_per_m2": -1.56, "asymmetry": 0.32}, "In1": {"Vzz_1e21_V_per_m2": -4.29, "asymmetry": 0.17, "Vzz_axis": "along c", "isotope": "115In", "quadrupole_coupling_size_MHz": 80.0, "highest_NQR_line_MHz": 13.3}, "In2": {"Vzz_1e21_V_per_m2": 9.12, "asymmetry": 0.96, "Vzz_axis": "at 78° to its shortest bond (to In)", "isotope": "115In", "quadrupole_coupling_size_MHz": 170, "highest_NQR_line_MHz": 26.1}, "In3": {"Vzz_1e21_V_per_m2": -2.78, "asymmetry": 0.86, "Vzz_axis": "along a", "isotope": "115In", "quadrupole_coupling_size_MHz": 51.9, "highest_NQR_line_MHz": 8.1}}}, "structure": {"cell": {"a": 5.003, "b": 10.893, "c": 14.534}, "sites": [["Ba", "2a", 0, 0, 0], ["Ba", "4i", 0, 0, 0.3057], ["Ag", "4h", 0, 0.1977, 0.5], ["In", "2d", 0.5, 0, 0.5], ["In", "8l", 0, 0.2805, 0.1394], ["In", "8l", 0, 0.3631, 0.3429]], "relaxed_in": "r²SCAN", "starting_structure": "a calculated one from the Alexandria database"}, "ground_state": {"method": "r²SCAN", "program": "dft", "energy_above_hull_meV_per_atom": 38, "magnetic_order": "none"}, "notes_on_the_results": {"notes": ["At In1, a coarser mesh of k-points changes the gradient by 7%.", "By Löwdin's projections, In1's p orbital along the axis of Vzz holds 0.70 electrons, and the two across it 0.74 each on average; In2's p orbital along the axis of Vzz holds 0.61 electrons, and the two across it 0.73 each on average; In3's p orbital along the axis of Vzz holds 0.73 electrons, and the two across it 0.72 each on average. These counts move charge from anions to cations, so they compare only between sites with like neighbours, and to about 0.03 electron. In our tests an imbalance of under 0.2 electron followed the gradient poorly.", "At Ba1, Ba2 and Ag, a coarser mesh of k-points may change the gradient by up to a quarter, or by 0.04 × 10²¹ V/m² where it is small.", "Where the asymmetry is near 1, Vzz's sign and axis say little."]}, "run_times": {"this_property": ["r²SCAN single point with electric field gradients, 2 runs (14 atoms): 13 s (288 k-points) and 20 s (540 k-points) on 16 vCPUs (AMD EPYC).", "r²SCAN single point (14 atoms, 288 k-points): 30 s on 16 vCPUs (AMD EPYC).", "Together these used 17 vCPU-minutes."]}}